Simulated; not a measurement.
{"formula": "AgZnVO4", "space_group": "I-4", "property": "point defect", "of": {"defect": "F on O's site"}, "method": {"name": "r²SCAN supercell at one k-point, searched from several starting structures in PBEsol, relaxed in VASP, given its energies by single points in our DFT code, corrected for its size, and set against HSE06's band edges", "program": "VASP 6.6.1 for the supercells' structures, with our DFT code for their energies, our DFT code for the band edges and the permittivity, and pydefect 0.10.1 for the correction", "known_error": "Twenty donors' levels were 0.15 eV from measured ones on average, but the seven deeper than 0.1 eV were 0.4 off and the worst 1.4; formation energies were 0.5 eV off for Schottky and Frenkel pairs, nearly all in halides, and a like calculation of neutral oxygen vacancies was 0.8 eV off. All those tests but the oxygen vacancies' had VASP's energies for the supercells, and not our DFT code's. The cells weren't relaxed again in our DFT code, which would usually change the energies only slightly. A capture's relaxation and emission peak are more sensitive to that."}, "notes": ["Charges from +1 to −1 were calculated, in a supercell of 56 atoms whose images lie 10.2 Å apart. There, at one mean-value k-point, away from Γ, VASP relaxed twelve defect structures with PBEsol, and then, with r²SCAN, the best at each charge that the defect held. A relaxation stops, often at its first step in the second functional, once it is predicted to gain under 4 meV more in the first or 8 meV in the second, and that gain is counted. One that runs out of steps may have up to 50 meV left. The size correction (after Kumagai and Oba) uses a static permittivity of 7.2 to 9.7 by axis.", "The remaining notes are on the crystal's structure and ground state.", "r²SCAN puts Cu's and Ag's filled d levels too high, so such a compound's gap is typically 0.8 to 1.5 eV too narrow, and can close."], "caution": "Some of these results are doubtful; see the notes after them.", "structure": {"cell": {"a": 5.113, "c": 8.162}, "sites": [["Ag", "2a", 0, 0, 0], ["Zn", "2b", 0, 0, 0.5], ["V", "2c", 0, 0.5, 0.25], ["O", "8g", 0.1582, 0.2746, 0.3704]], "relaxed_in": "r²SCAN", "starting_structure": "a calculated one from the Alexandria database"}, "values": {"host_band_gap_eV": 3.77, "stable_charges": [1, 0, -1], "transition_levels": [{"charges": "+1/0", "above_valence_band_eV": 2.71, "below_conduction_band_eV": 1.05}, {"charges": "0/-1", "above_valence_band_eV": 3.63, "below_conduction_band_eV": 0.13}], "formation_energy_with_fermi_level_at_valence_band_top_eV": {"+1": -0.67, "0": 2.04, "-1": 5.67}, "formation_energy_with_fermi_level_in_mid_gap_eV": 1.21, "growth_for_these_energies": {"chemical_potentials_from_elements_at_0_K_eV": {"F": -2.6, "O": -0.7}, "in_equilibrium_with": ["the phases into which the crystal would decompose, in its place", "elemental Ag", "solid Ag₃VO₄ from the Materials Project", "solid Zn₃V₂O₈ from the Materials Project", "solid ZnF₂ from the Materials Project", "solid Zn₂V₂O₇ from the Materials Project"]}, "unpaired_electrons": {"+1": 0, "0": 1, "-1": 0}, "capture_of_a_carrier": {"charge_before": 0, "captures": "hole", "zero_phonon_line_eV": 2.71, "relaxation_energy_eV": 0.78, "mean_phonon_energy_meV": 78, "huang_rhys_factor": null, "classical_barrier_to_nonradiative_capture_eV": 1.19, "emission_peak_if_radiative_eV": 1.93, "emission_width_at_300_K_eV": 0.61}}, "ground_state": {"method": "r²SCAN", "program": "our DFT code", "energy_above_hull_meV_per_atom": 19, "magnetic_order": "none"}, "notes_on_the_results": {"notes": ["Aligned by the mean electrostatic potential, HSE06's valence-band top lies 0.79 eV below r²SCAN's, and its conduction-band bottom 0.55 eV above r²SCAN's, whose gap is 2.43 eV with the supercell's settings. Unless it is said below, a deep level stays put while those edges move, so its depth changes by that edge's shift.", "The formation energies and levels are from single points in our DFT code with r²SCAN, at the same k-point, on the structures that VASP relaxed: the perfect cell's and the defect's at charges of +1, 0 and −1. The elements' energies are our DFT code's too, as the chemical potentials are. The structures, the spins, the orbitals that decide which states count and the relaxation that follows a capture are VASP's. So are r²SCAN's own gap and band edges above, and the energy by which the perfect crystal traps a carrier, which therefore compares only roughly with the energies here.", "At a charge of +1, it has 1 V at 1.82 Å and 1 Zn at 2.12 Å, where O had 1 V at 1.72 Å and 1 Zn at 1.94 Å. At a charge of 0, with one unpaired electron and 86% of the atoms' spin on one V, it has 1 V at 1.90 Å and 1 Zn at 2.02 Å, where O had 1 V at 1.72 Å and 1 Zn at 1.94 Å. At a charge of −1, it has 1 V at 2.03 Å, 1 Zn at 2.21 Å and 1 Ag at 2.41 Å, where O had 1 V at 1.72 Å and 1 Zn at 1.94 Å (of which 1 Zn is now 2.78 Å away), and lies 1.6 Å off the site.", "By these energies the crystal can't form from O₂ at 1000 K and 1 bar (−1.10 eV for O), so, of the growths that its competing phases allow, the one that needs the least of that gas is taken, whether or not it is the best. These energies put the crystal 19 meV per atom above its competing phases of other formulas, which is within the functional's error, so it is taken as level with them, which narrows the chemical potentials' range or fixes them.", "At a charge of 0 the defect can capture a hole from the valence-band top, which frees 2.71 eV. The atoms then move, by 3.2 amu^½ Å in mass-weighted distance, and give 0.78 eV to phonons, so the emission peaks at 1.93 eV. Of that relaxation, 0.28 eV is the correction for the cell's size, mostly for the ions' polarisation beyond it. The motion and its forces are only those within the cell. By the forces that set off that motion, the phonons' mean energy is 78 meV, and so the Huang–Rhys factor is 10. That makes the band 0.58 eV wide at half its height in the cold, and 0.61 eV at 300 K. The two states' parabolas cross 1.2 eV up, which is the classical barrier to capture without light. Any error in HSE06's gap passes into these energies. Stiff modes rule the phonons' mean energy, and far softer ones the atoms' motion, so that Huang–Rhys factor can't be trusted. The hole is taken from its band's edge, though by this method it first traps itself in this crystal, by 0.53 eV, which would lower the zero-phonon line by as much. In our tests in GaN, this method's emission peaks were 0.15 to 0.9 eV too low.", "With the Fermi level less than 0.67 eV above the valence-band top its energy is below zero, so it would form until it had pushed the Fermi level back.", "The level (0/−1) lies inside r²SCAN's own conduction band, and would leave the gap if it moved with that edge to HSE06's. By this method, the last electron at a charge of −1 is bound hardly more deeply, if at all, than one that traps itself in the perfect crystal, which gains 0.17 eV with its self-interaction avoided. So it may belong or pass to the host, and that charge may not be stable. Only the nearest neighbours are listed, so longer bonds may be left out. In such a compound of V, HSE06's gap may be too wide as well as too narrow, and the levels' depths err with it. The edges' error also passes into the formation energies of charged states, and of those with a shallow or localised carrier."]}, "run_times": {"this_property": ["Our DFT code, r²SCAN single point (7 atoms, 5×5×5 k-mesh): 8 s on 4 vCPUs (Intel Xeon).", "Our DFT code, HSE06 single point with band energies (7 atoms, 5×5×5 k-mesh, bands at 3 k-points): 27 s on 16 vCPUs (AMD EPYC).", "Our DFT code, r²SCAN single point with band energies (7 atoms, 6×6×6 k-mesh, bands at 4 k-points): 11 s on 4 vCPUs (Intel Xeon).", "Our DFT code, r²SCAN DFPT Γ-point phonons, permittivity and Born charges with their ground state (7 atoms, 128 k-points, further k-points of its own for the field's response): 17 s on 16 vCPUs (AMD EPYC).", "pydefect, finite-size charge corrections, 13 runs: 2 to 4 s each on 4 vCPUs (Intel Xeon), summing to 33 s.", "Our DFT code, r²SCAN single point, 4 runs (56 atoms, 1 k-point): from 16 s (charged cell) to 37 s (spin-polarised) on 4 vCPUs (Intel Xeon), summing to 95 s.", "Its runs, timed or not, include those on the perfect crystal, and any on an element, but not those behind its hull of competing phases."]}}